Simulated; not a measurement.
{"formula": "Mn5SnBr12", "space_group": "C2/m", "property": "effective masses", "method": {"name": "r²SCAN+U+rVV10 without spin–orbit coupling or phonons, as the bare bands' conductivity masses, averaged over each edge's carriers at 300 K", "program": "The DFT code and BoltzTraP2 26.3.1"}, "notes": ["The layers lie in the ab plane.", "A carrier's mass is the harmonic mean over directions.", "The distance to the next band is the least at one k-point, among the states within 0.1 eV of the edge.", "A density-of-states mass is that of one band with both spins which would hold as many carriers.", "Spin–orbit coupling on its heavy atoms can change the masses markedly.", "The moments are held in their order, which a real crystal may have lost at 300 K. Another order, even of nearly the same energy, can halve or double a heavy mass.", "Values are capped at 50 mₑ. A heavier mass is only rough, and the interpolation's noise can make it far too light.", "The calculated cell is nearly 3 copies of a smaller one. That folds the bands, so the next band can be the same one, brought from another wavevector.", "These masses can depend strongly on the U, and with the same U two codes differed by a quarter in one of our tests. Real carriers in such a crystal may hop as small polarons, which are left out.", "The remaining notes are on the crystal's structure and ground state.", "In our tests on five chlorides and bromides, the gap in r²SCAN with a U was up to 1.5 eV too narrow.", "r²SCAN+U+rVV10 can choose the wrong magnetic order, or give one to a crystal that really has none."], "caution": "Some of these results are doubtful; see the notes after them.", "values": {"electron_mass_mₑ": 1.7, "electron_masses_by_direction_mₑ": {"along b": 1.1, "along a": 1.2, "normal to the ab plane": "over 50"}, "electron_mass_within_layers_mₑ": 1.1, "electron_density_of_states_mass_mₑ": 3.5, "effective_density_of_conduction_states_at_300_K_per_cm3": 1.6e+20, "distance_to_the_next_conduction_band_of_its_spin_eV": 0.0, "distance_to_the_conduction_bottom_of_the_other_spin_eV": 0.35, "hole_mass_mₑ": 3.8, "hole_masses_by_direction_mₑ": {"at 5° from a": 2.8, "along b": 2.9, "at 5° from the normal to the ab plane": 13}, "hole_mass_within_layers_mₑ": 2.8, "hole_density_of_states_mass_mₑ": 4.7, "effective_density_of_valence_states_at_300_K_per_cm3": 2.5e+20, "distance_to_the_next_valence_band_of_its_spin_eV": 0.58, "distance_to_the_valence_top_of_the_other_spin_eV": 0.08}, "structure": {"cell": {"a": 6.822, "b": 11.816, "c": 12.721, "beta": 100.3}, "sites": [["Mn", "2a", 0, 0, 0], ["Mn", "4g", 0, 0.3337, 0], ["Mn", "4h", 0, 0.1667, 0.5], ["Sn", "2d", 0, 0.5, 0.5], ["Br", "4i", 0.179, 0, 0.6269], ["Br", "4i", 0.3737, 0, 0.1198], ["Br", "8j", 0.1276, 0.1664, 0.8821], ["Br", "8j", 0.224, 0.3183, 0.627]], "relaxed_in": "r²SCAN+U+rVV10 (U = 1.7 eV on Mn)", "starting_structure": "a calculated one from the Alexandria database"}, "ground_state": {"method": "r²SCAN+U+rVV10", "program": "dft", "energy_above_hull_meV_per_atom": 17, "magnetic_order": "ferrimagnetic", "kind_of_order_is_decided_in_this_method": false}, "notes_on_the_results": {"notes": ["Electrons: 1.12 mₑ along b, 1.16 along a and 92 normal to the ab plane, with a harmonic mean of 1.70. Within the layers the mass runs from 1.12 mₑ along b to 1.16 along a, with a harmonic mean of 1.14. Their density-of-states mass, that of one band with both spins which would hold as many carriers as all their valleys do, is 3.48 mₑ. At the edge's own wavevector, the next band of its spin lies 0.49 eV higher. Among the states within 0.1 eV of the edge, that vertical distance falls to zero. The other spin's edge lies about 0.35 eV higher.", "The remaining notes are on the crystal's structure and ground state.", "The magnetic order is undecided, since the lowest states are too close to rank with confidence."], "on_the_method": {"known_error": "We have no test on magnets or on bands as narrow as its holes', whose masses depend strongly on the functional and the U, and whose real carriers often hop as small polarons."}}, "run_times": {"this_property": ["r²SCAN+U+rVV10 single point with band energies, 7 runs (18 atoms, 96 k-points, spin-polarised): from 20 s (bands at 1 k-point) to 2.0 min (bands at 320 k-points) on 16 vCPUs (Intel Xeon), summing to 8.8 min.", "BoltzTraP2, band interpolation and Boltzmann transport (18 atoms, 9 bands, 588 irreducible k-points): 27 s on 4 vCPUs (AMD EPYC).", "Together these used 2.4 vCPU-hours."]}}